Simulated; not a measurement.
{"formula": "SrCa11", "space_group": "P6/mmm", "property": "plasma frequency and Fermi velocity", "method": {"name": "r²SCAN", "program": "The DFT code and BoltzTraP2 26.3.1", "known_error": "In our tests on 28 metals, its plasma frequencies missed the measured ones by 13% in the median and were mostly too high, most of all in the magnets Fe and FeSn, at 1.7 and 2.6 times the measured."}, "notes": ["BoltzTraP2 interpolated the bands from 288 irreducible k-points. The sums over the Fermi surface are at 300 K, without spin–orbit coupling. The plasma frequency is Drude's, unscreened. All electrons are taken to have one mean free path λ, which isn't calculated. Correlations that make electrons heavier are left out.", "These are the figures of the magnetic order that is given, and can change much with that order."], "caution": "The crystal's structure or ground state is in some doubt; see the notes after the results.", "structure": {"cell": {"a": 12.675, "c": 3.846}, "sites": [["Sr", "1a", 0, 0, 0], ["Ca", "2c", "1/3", "2/3", 0], ["Ca", "3f", 0.5, 0, 0], ["Ca", "6m", 0.1755, 0.351, 0.5]], "relaxed_in": "r²SCAN", "starting_structure": "a calculated one from the Alexandria database"}, "values": {"plasma_frequency_eV": 2.0, "rms_fermi_velocity_1e5_m_per_s": 2.8, "resistivity_times_mean_free_path_1e-16_ohm_m2": 40.4, "lowest_plasma_frequency_eV": 1.95, "highest_plasma_frequency_eV": 2.1, "resistivity_times_mean_free_path_along_best_axis_1e-16_ohm_m2": 34.1, "resistivity_times_mean_free_path_along_worst_axis_1e-16_ohm_m2": 44.5}, "ground_state": {"method": "r²SCAN", "program": "dft", "energy_above_hull_meV_per_atom": 31, "magnetic_order": "ferromagnetic", "kind_of_order_is_decided_in_this_method": false}, "notes_on_the_results": {"notes": ["The plasma frequency is 1.95 eV in the ab plane and 2.10 along c, with a root mean square of 2.00.", "The resistivity times λ is 44.5 × 10⁻¹⁶ Ω m² in the ab plane and 34.1 along c, with a harmonic mean of 40.4.", "The mean plasma frequency is 1.55 eV for the majority spin and 1.26 eV for the minority spin, which add in squares. In these sums the two spins have 0.41 and 0.46 states per eV and atom, with root-mean-square velocities of 3.16 and 2.43 × 10⁵ m/s. With one relaxation time, the current's spin polarisation is 21%, in favour of the majority spin.", "The remaining notes are on the crystal's structure and ground state.", "Another structure of this formula, one built by analogy with a form of SrCa₂Pb₉, in space group P4/mmm, lies 25 meV per atom below the crystal.", "DFT often gives a metal weak moments that the real one lacks, so this one's may not be real."]}, "run_times": {"this_property": ["r²SCAN single point with band energies, 7 runs (12 atoms, 208 k-points, spin-polarised): from 57 s (bands at 54 k-points) to 2.9 min (bands at 320 k-points) on 16 vCPUs (Intel Xeon), summing to 11 min.", "BoltzTraP2, band interpolation and Boltzmann transport, 4 runs (12 atoms): from 3 s (22 bands, 28 irreducible k-points) to 6 s (24 bands, 288 irreducible k-points) on 4 vCPUs (AMD EPYC), summing to 16 s.", "Together these used 3.0 vCPU-hours."]}}